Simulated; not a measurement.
{"title": "Dissociative adsorption, on bare Ta(110): Hf(NMe₂)₄ dissociates at its bond to NMe₂", "sort": "dissociative adsorption", "process": "Steps of this sort occur in chemical vapour and atomic layer deposition. These molecules and this surface are one of many combinations that were calculated for comparison, and need not be a working process.", "equation": "Hf(NMe₂)₄ → Hf(NMe₂)₃* + NMe₂*", "notation": "A star marks what is bound to the surface. NMe₂ is dimethylamido.", "surface": "bare Ta(110)", "molecules": ["Hf(NMe₂)₄, tetrakis(dimethylamido)hafnium (TDMAH)"], "series": [{"series": "on several surfaces: Hf(NMe₂)₄ dissociates at its bond to NMe₂", "what_changes": "the surface", "here": "bare Ta(110)"}, {"series": "on bare Ta(110): M(NMe₂)₄ dissociates at its bond to NMe₂", "what_changes": "the central atom M", "here": "Hf"}, {"series": "on bare Ta(110): HfL₄ dissociates at its bond to L", "what_changes": "the ligand L", "here": "NMe₂"}], "method": {"slab": "The slab was cut from the bulk crystal, with 4 atomic layers. The lowest 2 are held at the bulk's places. The cell has r²SCAN+rVV10's own lattice constants. For this record DFT relaxed all but the 32 held atoms of the slab's 64 (Ta₆₄), in a periodic cell of 11.41 by 11.41 Å at 109° (1.23 nm²) that is 27.5 Å high.", "dft": "Plane-wave PAW DFT in our DFT code, with a cutoff of 510 eV (around which the plane waves fade out), a 3×3 mesh of k-points shifted from Γ by 0.5 and 0.5 of a step, Gaussian smearing of 0.2 eV and a dipole correction. Each gas is one molecule in a box, at the same cutoff. Structures were converged on r²SCAN+rVV10's own forces, to 0.03 eV/Å unless a doubt says otherwise, by our optimiser, in which a learned potential only chooses the next point. Each energy is then a single point with a search for lower electronic states, magnetic ones included. The values in rev-vdW-DF2 and RPBE are such single points on r²SCAN+rVV10's structures, and not those methods' own minima or saddles. RPBE has no dispersion term, so can put a state that dispersion binds, as it does a large adsorbed molecule, far too high.", "search": "Paths were searched with the potential PET-MAD (PET-MAD-S 1.6, learned from r²SCAN without spin), with D3(BJ) added. From 8 choices of reacting atoms it relaxed 224 poses with the bonds half made, tried to climb from 34 of them to saddles, and drove the bonds from 20 other starts, and found 17 paths, repeats included. The choices were of these sorts: over one Ta atom; with the molecule's Hf brought to a Ta atom bonded to ten Ta, and its N to a Ta atom bonded to ten Ta; with only the ligand brought to a Ta atom bonded to ten Ta. A second learned potential made 190 further searches for saddles and relaxed 200 poses of the adsorbed gas. 8 of the lowest paths were then tried in DFT. The record gives one that runs downhill from the gas if there is one, and otherwise the lowest, preferring those without side reactions. Each saddle has a negative curvature in DFT, and was followed down on both sides. A lower path, or another reaction altogether, may exist. Any barrier between the gas and the path's start wasn't searched for in DFT.", "zero_point_terms": "They are harmonic, from the vibrations of 14 atoms at and around the reacting bonds, with all the others held. Each is for r²SCAN+rVV10's own states, and needn't suit a method whose value is between others. None is given for a value whose free molecule isn't wholly among those atoms.", "warnings": "The optimiser's points go through the program's interface for dynamics, which can warn of a trajectory's energy whenever the search jumps to an unrelated structure. A real change of electronic state at a given structure shows against its single point, and is then listed as a doubt."}, "known_errors": ["This sort of step missed our check against measurements. Against 10 barriers from the gas to the dissociation of H₂, CH₄ and NH₃ on elemental metals, derived from experiments, r²SCAN+rVV10 was off by 0.34 eV on average (55% of their mean size), and too low in 9. Of 24 differences over 0.3 eV between those cases, r²SCAN+rVV10 had the right sign in 24, and was off by 0.26 eV (35%) on average. Most of the references are for a rigid face, where ours relaxes. That of H₂ on Ru is on the way in from the gas, where ours is a later saddle. No precursor was checked.", "In 97 random steps of this kind, searched with one potential, a second search with twice the tries found a path more than 0.1 eV lower, or one with no barrier, in 16, where barriers averaged 0.9 eV. Three slower ones hadn't ended, and neither search can find a mechanism that wasn't among its routes.", "On our structures, mostly of non-metals, VASP's single points repeated 133 of r²SCAN+rVV10's barriers to 0.008 eV on average (1% of their mean size), and 159 reaction energies to 0.012 eV (1%). A finer k-mesh moved such values by under 0.01 eV on average (under 1%), and by 0.17 eV at most.", "Energies are electronic ones, extrapolated to no smearing, with no zero-point, thermal or entropy terms and no spin–orbit coupling. They hold for this slab and coverage, and the slab's size wasn't varied for this case."], "reacting_bonds": {"site_and_mechanism": "over one Ta atom", "bonds_to_break": ["Hf65–N76"], "pairs_that_the_search_drew_together": ["Hf65–Ta50", "N76–Ta50"]}, "outcome": "One saddle was found on the path.", "values": [{"quantity": "barrier", "definition": "The energy of the saddle less that of the adsorbed complex. The path itself starts 0.04 eV above the latter, and no barrier between those two was calculated.", "eV": {"r²SCAN+rVV10": 0.42, "rev-vdW-DF2": 0.53, "RPBE": 0.65}, "agreement": "The slab's 2 methods with dispersion span 0.11 eV, or 26% of r²SCAN+rVV10's value.", "zero_point_term_to_add_eV": {"r²SCAN+rVV10": -0.04}}, {"quantity": "saddle's energy from the gas", "definition": "The energy of the saddle less that of the reactants apart. It's negative where the saddle lies below the gas's level.", "eV": {"r²SCAN+rVV10": -3.1, "rev-vdW-DF2": -2.33, "RPBE": 0.56}, "agreement": "The slab's 2 methods with dispersion agree on the sign, and span 0.77 eV, or 25% of r²SCAN+rVV10's value. RPBE, without dispersion, has the opposite sign to r²SCAN+rVV10."}, {"quantity": "reverse barrier", "definition": "The energy of the saddle less that of the path's end.", "eV": {"r²SCAN+rVV10": 0.06, "rev-vdW-DF2": 0.04, "RPBE": 0.04}, "agreement": "The slab's 2 methods with dispersion span 0.02 eV.", "zero_point_term_to_add_eV": {"r²SCAN+rVV10": -0.02}}, {"quantity": "adsorption energy", "definition": "The energy of the adsorbed complex less that of the reactants apart. It's negative where the gas binds, before it reacts. Only places near the reacting sites were searched.", "eV": {"r²SCAN+rVV10": -3.52, "rev-vdW-DF2": -2.85, "RPBE": -0.09}, "agreement": "The slab's 2 methods with dispersion agree on the sign, and span 0.67 eV, or 19% of r²SCAN+rVV10's value. RPBE, without dispersion, has the same sign as r²SCAN+rVV10."}, {"quantity": "reaction energy", "definition": "The energy of the path's end less that of the reactants apart. It's negative where the step releases energy. The product is the minimum in which this path ends, and may not be the lowest.", "eV": {"r²SCAN+rVV10": -3.16, "rev-vdW-DF2": -2.36, "RPBE": 0.53}, "agreement": "The slab's 2 methods with dispersion agree on the sign, and span 0.80 eV, or 25% of r²SCAN+rVV10's value. RPBE, without dispersion, has the opposite sign to r²SCAN+rVV10."}, {"quantity": "reaction energy to the lowest product found", "definition": "The same equation's energy, to the lowest product of a separate search over sites and conformers, which a learned potential proposed and DFT relaxed. No path to that product was calculated. This case's series take this value. Its route or site, before it relaxed: with the molecule's Hf brought to a Ta atom bonded to ten Ta, and its N to a Ta atom bonded to ten Ta. In it Hf65 is bonded to N76, N85, N94, C75, Ta51, Ta50 and Ta55; N67 is bonded to C66, C68, Ta62 and Ta58.", "eV": {"r²SCAN+rVV10": -3.77, "rev-vdW-DF2": -3.08, "RPBE": -0.43}, "agreement": "The slab's 2 methods with dispersion agree on the sign, and span 0.69 eV, or 18% of r²SCAN+rVV10's value. RPBE, without dispersion, has the same sign as r²SCAN+rVV10."}], "notes": ["No rate is given, since the barrier or the vibrations that were calculated don't support one."], "states": {"about": "All of these are r²SCAN+rVV10's, unless a key names another method. An atom's number is its place in the cell, and a bonded neighbour is any atom within about 1.3 times the sum of the covalent radii, which at a saddle can be a mere contact. Energies count from the surface before the step, with any arriving gas far away. An imaginary wavenumber is from DFT's curvature along a direction that the optimiser's model gave, so its size is a lower limit. Where a molecule has no bound empty level, its LUMO is a state of its box. A d band's centre is taken from 10 eV below the Fermi level to 5 eV above. The dipole is the whole cell's, and is positive where its positive end is on top.", "in_order": [{"state": "the surface before the step", "is": "a minimum", "bonded_neighbours_Å": {"Ta50": "10 Ta at 2.78 to 3.30"}, "bader_charges_e": {"Ta50": -0.13}, "work_function_eV": 4.98, "d_band_centres_from_the_fermi_level_eV": {"Ta50": 0.65}, "dipole_e_Å": 0.04}, {"state": "the arriving gas", "is": "a molecule of HfC₈H₂₄N₄", "lengths_Å": {"Hf65–N76": 2.03}, "bonded_neighbours_Å": {"Hf65": "N94 2.03, N67 2.03, N76 2.03, N85 2.04", "N76": "C75 1.44, C77 1.45, Hf65 2.03"}, "bader_charges_e": {"Hf65": 2.4, "N76": -1.27}, "homo_lumo_gap_eV": {"r²SCAN+rVV10": 4.44}}, {"state": "the adsorbed complex", "is": "a minimum off the path, the lowest that was found with the gas whole, which may lie at another site", "energy_eV": -3.52, "lengths_Å": {"Hf65–N76": 2.18, "Hf65–Ta62": 3.02, "N67–Ta50": 2.27}, "bonded_neighbours_Å": {"Ta50": "N67 2.27, 10 Ta at 2.84 to 3.44, Hf65 3.12", "Ta62": "N76 2.33, 10 Ta at 2.84 to 3.31, Hf65 3.02", "Hf65": "N94 2.07, N67 2.17, N85 2.17, N76 2.18, Ta62 3.02, Ta50 3.12, Ta61 3.12", "N67": "C68 1.48, C66 1.48, Hf65 2.17, Ta50 2.27", "N76": "C77 1.46, C75 1.46, Hf65 2.18, Ta62 2.33"}, "bader_charges_e": {"Ta50": 0.25, "Ta62": 0.15, "Hf65": 2.15, "N67": -1.29, "N76": -1.28, "sum over the atoms from the gas": -0.63}, "work_function_eV": 3.16, "dipole_e_Å": 1.26, "other_bonds_since_the_reactants": "Ta50–N67, Ta61–Hf65, Ta61–N85, Ta62–Hf65 and Ta62–N76 formed"}, {"state": "the path's start", "is": "a minimum", "energy_eV": -3.48, "lengths_Å": {"Hf65–N76": 2.17, "Hf65–Ta50": 3.12, "N76–Ta50": 2.27}, "other_bonds_since_the_reactants": "Ta61–Hf65, Ta61–N85, Ta62–Hf65 and Ta62–N94 formed"}, {"state": "the saddle", "is": "a saddle", "energy_eV": -3.1, "lengths_Å": {"Hf65–N76": 2.92, "Hf65–Ta50": 2.92, "N76–Ta50": 2.27}, "imaginary_wavenumber_per_cm": 34, "bonded_neighbours_Å": {"Ta50": "N76 2.27, 10 Ta at 2.81 to 3.49, Hf65 2.92", "Hf65": "N67 2.07, N94 2.15, N85 2.16, C68 2.74, Ta50 2.92, Ta62 3.06, Ta61 3.10", "N76": "C75 1.46, C77 1.47, Ta50 2.27, Ta54 2.36"}, "bader_charges_e": {"Ta50": 0.04, "Hf65": 1.93, "N76": -1.28, "sum over the atoms from the gas": -0.89}, "work_function_eV": 2.94, "dipole_e_Å": 1.41, "other_bonds_since_the_reactants": "Ta54–C75, Ta54–N76, Ta54–H80, Ta55–C77, Ta55–H81, Ta61–Hf65, Ta61–N85, Ta62–Hf65 and 1 more formed"}, {"state": "the path's end", "is": "a minimum", "energy_eV": -3.16, "lengths_Å": {"Hf65–N76": 3.54, "Hf65–Ta50": 3.0, "N76–Ta50": 2.29}, "bonded_neighbours_Å": {"Ta50": "N76 2.29, 10 Ta at 2.82 to 3.40, Hf65 3.00", "Hf65": "N67 2.06, N85 2.14, N94 2.15, C68 2.72, C86 2.85, Ta50 3.00, Ta62 3.02, Ta61 3.07", "N76": "C77 1.46, C75 1.48, Ta50 2.29, Ta54 2.30, Ta55 2.50"}, "bader_charges_e": {"Ta50": 0.08, "Hf65": 1.84, "N76": -1.29, "sum over the atoms from the gas": -1.03}, "work_function_eV": 2.92, "dipole_e_Å": 1.42, "other_bonds_since_the_reactants": "Ta54–C75, Ta54–N76, Ta54–H80, Ta55–N76, Ta55–C77, Ta55–H81, Ta61–Hf65, Ta61–N85 and 2 more formed"}]}, "structures": {"about": "Positions in Å of the reacting groups and the atoms that hold them, with the vacuum along +z. The slab is periodic in its plane, so two bonded atoms may be printed a cell apart. The minima and saddles are r²SCAN+rVV10's.", "the path's start": "Ta50 2.83 8.02 13.18; Ta54 5.73 8.06 12.85; Ta55 4.77 10.78 12.84; Ta61 1.00 5.39 13.20; Ta62 0.01 8.08 13.03; Hf65 1.17 7.25 15.70; C66 2.03 7.85 18.85; N67 1.17 7.42 17.78; C68 -0.09 6.98 18.35; H69 1.58 8.67 19.43; H70 2.23 7.03 19.56; H71 2.99 8.20 18.48; H72 0.05 6.15 19.06; H73 -0.79 6.63 17.58; H74 -0.60 7.79 18.90; C75 4.23 7.49 16.02; N76 3.09 8.23 15.43; C77 3.18 9.61 15.93; H78 4.23 7.56 17.11; H79 4.22 6.44 15.72; H80 5.18 7.92 15.66; H81 2.45 10.26 15.43; H82 4.17 10.03 15.72; H83 2.99 9.67 17.01; C84 -0.31 4.52 15.98; N85 0.93 5.11 15.45; C86 2.03 4.38 16.10; H87 -1.20 5.04 15.61; H88 -0.33 4.54 17.08; H89 -0.40 3.47 15.67; H90 3.00 4.75 15.77; H91 1.96 4.46 17.20; H92 2.00 3.31 15.83; C93 -1.94 7.98 15.61; N94 -0.60 8.45 15.27; C95 -0.49 9.80 15.84; H96 -2.11 6.95 15.28; H97 -2.15 8.03 16.69; H98 -2.71 8.65 15.16; H99 0.48 10.25 15.64; H100 -1.26 10.47 15.40; H101 -0.67 9.79 16.92", "the saddle": "Ta50 2.84 7.97 12.98; Ta54 5.70 8.07 13.00; Ta55 4.82 10.84 12.91; Ta61 1.03 5.38 13.19; Ta62 0.01 8.16 13.11; Hf65 1.64 7.29 15.55; C66 3.39 8.25 18.30; N67 2.37 7.71 17.44; C68 1.28 7.22 18.26; H69 3.00 9.06 18.94; H70 3.80 7.48 18.98; H71 4.22 8.66 17.73; H72 1.59 6.40 18.93; H73 0.45 6.81 17.66; H74 0.83 8.01 18.88; C75 5.11 7.70 15.53; N76 4.17 8.49 14.74; C77 4.03 9.84 15.32; H78 5.68 8.31 16.23; H79 4.63 6.87 16.07; H80 5.89 7.15 14.90; H81 3.50 10.54 14.60; H82 4.99 10.28 15.60; H83 3.35 9.87 16.18; C84 -0.17 4.66 16.06; N85 1.06 5.21 15.46; C86 2.19 4.50 16.12; H87 -1.06 5.07 15.59; H88 -0.22 4.85 17.14; H89 -0.20 3.57 15.90; H90 3.15 4.91 15.79; H91 2.11 4.58 17.21; H92 2.19 3.44 15.84; C93 -1.51 7.86 15.93; N94 -0.23 8.35 15.41; C95 -0.03 9.68 16.02; H96 -1.79 6.91 15.48; H97 -1.49 7.73 17.03; H98 -2.31 8.58 15.70; H99 0.93 10.11 15.74; H100 -0.82 10.38 15.68; H101 -0.09 9.62 17.12", "the path's end": "Ta50 2.85 8.01 13.07; Ta54 5.76 8.09 12.93; Ta55 4.82 10.77 12.95; Ta61 1.00 5.36 13.15; Ta62 0.01 8.14 13.08; Hf65 1.42 7.19 15.58; C66 3.08 8.51 18.24; N67 2.15 7.76 17.42; C68 1.14 7.16 18.28; H69 2.56 9.30 18.80; H70 3.57 7.86 18.98; H71 3.85 8.98 17.64; H72 1.56 6.42 18.98; H73 0.37 6.62 17.70; H74 0.60 7.91 18.87; C75 5.15 8.13 15.51; N76 4.34 8.91 14.55; C77 3.91 10.13 15.23; H78 5.78 8.79 16.11; H79 4.52 7.50 16.14; H80 5.83 7.39 15.01; H81 3.48 10.95 14.54; H82 4.72 10.60 15.80; H83 3.05 9.96 15.88; C84 -0.27 4.49 15.99; N85 0.95 5.11 15.44; C86 2.10 4.48 16.12; H87 -1.17 4.88 15.51; H88 -0.34 4.66 17.08; H89 -0.25 3.41 15.81; H90 3.04 4.98 15.85; H91 1.97 4.51 17.21; H92 2.21 3.43 15.81; C93 -1.65 7.81 15.87; N94 -0.37 8.35 15.38; C95 -0.23 9.69 15.99; H96 -1.84 6.82 15.48; H97 -1.68 7.78 16.97; H98 -2.48 8.47 15.55; H99 0.71 10.15 15.71; H100 -1.04 10.35 15.64; H101 -0.29 9.63 17.08"}, "run_times": ["search for the step's paths with the learned potential PET-MAD and D3(BJ) (101 atoms): 4,596 s on 16 vCPUs (AMD EPYC).", "first guesses at the step's saddles with the learned potential PET-MAD and D3(BJ) (101 atoms): 422 s on 16 vCPUs (Intel Xeon).", "searches for saddles and their ends with a learned potential, and not DFT, 3 runs (101 atoms): 24 to 337 s each on one shared H100.", "turning groups about their bonds, with no energies: 2 s on 4 vCPUs (Intel Xeon).", "relaxations with a learned potential, and not DFT, 2 runs (101 atoms): 49 to 92 s each on one shared H100.", "checks of the proposed structures with the learned potential PET-MAD and D3(BJ), 2 runs (101 atoms): 34 to 139 s each on 8 vCPUs (AMD EPYC, Intel Xeon).", "r²SCAN+rVV10 relaxation in our DFT code, with the learned potential PET-MAD choosing the steps, 9 runs (64 to 101 atoms): 255 to 2,220 s each on 16 vCPUs (AMD EPYC, Intel Xeon).", "r²SCAN+rVV10 single point in our DFT code, with a search for lower electronic states, 12 runs (64 to 101 atoms): 1,768 to 7,229 s each on 16 vCPUs (AMD EPYC, AMD EPYC 9755, Intel Xeon).", "r²SCAN+rVV10 relaxation of a molecule in our DFT code, with the learned potential PET-MAD choosing the steps (37 atoms): 147 s on 16 vCPUs (AMD EPYC).", "r²SCAN+rVV10 single point of a molecule in our DFT code, with a search for lower electronic states (37 atoms): 45 s on 16 vCPUs (AMD EPYC).", "r²SCAN+rVV10 search for saddles and their ends in our DFT code, with the learned potential PET-MAD choosing the steps (101 atoms): 30,072 s on 16 vCPUs (Intel Xeon).", "search for the lowest product with the learned potential PET-MAD and D3(BJ) (101 atoms): 587 s on 16 vCPUs (AMD EPYC).", "rev-vdW-DF2 single point in our DFT code, with a search for lower electronic states, 2 runs (64 to 101 atoms): 1,085 to 1,139 s each on 16 vCPUs (AMD EPYC).", "RPBE single point in our DFT code, with a search for lower electronic states, 2 runs (64 to 101 atoms): 1,025 to 1,335 s each on 16 vCPUs (AMD EPYC).", "rev-vdW-DF2 single point of a molecule in our DFT code, with a search for lower electronic states (37 atoms): 27 s on 16 vCPUs (AMD EPYC).", "RPBE single point of a molecule in our DFT code, with a search for lower electronic states (37 atoms): 30 s on 16 vCPUs (Intel Xeon).", "rev-vdW-DF2 single points on 3 structures in our DFT code, with a search for lower electronic states (101 atoms): 8,614 s on 16 vCPUs (Intel Xeon).", "RPBE single points on 3 structures in our DFT code, with a search for lower electronic states (101 atoms): 7,283 s on 16 vCPUs (Intel Xeon).", "r²SCAN+rVV10 force constants by finite differences in our DFT code, 5 runs (37 to 101 atoms): 549 to 19,292 s each on 16 vCPUs (AMD EPYC, Intel Xeon)."]}